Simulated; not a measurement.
{"formula": "TlTcCl4", "space_group": "P-1", "property": "electric field gradients and quadrupole couplings", "method": {"name": "r²SCAN+rVV10", "program": "dft", "known_error": "In our tests on 74 crystals, none a known magnet or with a U, 83 quadrupole couplings lay typically 10% from the measured ones, but small ones can be far off, and in four salts with nearly degenerate d orbitals Fe's Mössbauer splittings were mostly 1.6 to 3 times too large."}, "notes": ["The gradients are for atoms at rest. Vzz is the tensor's principal value of largest size. A coupling is the size of eQVzz/h, for the isotope's tabulated quadrupole moment Q (Stone, IAEA, INDC(NDS)-0833, 2021). A site's number counts its element's sites in the structure's order.", "Spin–orbit coupling is left out, which can move the gradients at and beside Tl. In our tests it moved some heavy elements' by next to nothing, and Bi's in Bi₂Se₃ by over half.", "We haven't compared a gradient at Tl with measurement, so the known error doesn't cover it.", "The gradients are those of the magnetic state, whose order, uneven filling of the orbitals or slight distortion can give a site a gradient or an asymmetry that the structure's symmetry forbids. Where it makes a site's atoms differ, the largest is given. An NQR line leaves out the hyperfine field of that order, which would split it.", "The remaining notes are on the crystal's structure and ground state.", "Without a U, the gap in r²SCAN+rVV10 of a compound with moments on an open d shell can be several times too narrow.", "r²SCAN+rVV10 can choose the wrong magnetic order, or give one to a crystal that really has none."], "values": {"sites": {"Tl": {"Vzz_1e21_V_per_m2": 5.09, "asymmetry": 0.31}, "Tc": {"Vzz_1e21_V_per_m2": 22.3, "asymmetry": 0.11, "isotope": "99Tc", "quadrupole_coupling_size_MHz": 69.6, "highest_NQR_line_MHz": 11.6}, "Cl1": {"Vzz_1e21_V_per_m2": 14.5, "asymmetry": 0.16, "Vzz_axis": "towards a neighbouring Tc", "isotope": "35Cl", "quadrupole_coupling_size_MHz": 28.7, "highest_NQR_line_MHz": 14.4}, "Cl2": {"Vzz_1e21_V_per_m2": 14.6, "asymmetry": 0.2, "Vzz_axis": "towards a neighbouring Tc", "isotope": "35Cl", "quadrupole_coupling_size_MHz": 28.9, "highest_NQR_line_MHz": 14.5}, "Cl3": {"Vzz_1e21_V_per_m2": 14.2, "asymmetry": 0.18, "Vzz_axis": "towards a neighbouring Tc", "isotope": "35Cl", "quadrupole_coupling_size_MHz": 28.1, "highest_NQR_line_MHz": 14.1}, "Cl4": {"Vzz_1e21_V_per_m2": 15.0, "asymmetry": 0.15, "Vzz_axis": "towards a neighbouring Tc", "isotope": "35Cl", "quadrupole_coupling_size_MHz": 29.6, "highest_NQR_line_MHz": 14.9}}}, "structure": {"cell": {"a": 6.346, "b": 7.611, "c": 8.165, "alpha": 116.26, "beta": 97.57, "gamma": 108.95}, "sites": [["Tl", "2i", 0.0015, 0.2754, 0.0416], ["Tc", "2i", 0.007, 0.1418, 0.495], ["Cl", "2i", 0.2588, 0.7689, 0.3555], ["Cl", "2i", 0.2821, 0.0055, 0.7985], ["Cl", "2i", 0.2816, 0.2047, 0.3407], ["Cl", "2i", 0.301, 0.4351, 0.781]], "relaxed_in": "r²SCAN+rVV10", "starting_structure": "a calculated one from the Alexandria database"}, "ground_state": {"method": "r²SCAN+rVV10", "program": "dft", "energy_above_hull_meV_per_atom": 65, "magnetic_order": "antiferromagnetic"}, "notes_on_the_results": {"notes": ["By Löwdin's projections, Cl1's p orbital along the axis of Vzz holds 1.62 electrons, and the two across it 1.85 each on average; Cl2's p orbital along the axis of Vzz holds 1.63 electrons, and the two across it 1.86 each on average; Cl4's p orbital along the axis of Vzz holds 1.62 electrons, and the two across it 1.87 each on average. These counts move charge from anions to cations, so they compare only between sites with like neighbours, and to about 0.03 electron. In our tests such counts followed large changes of a gradient, but not always those of about 10%."]}, "run_times": {"this_property": ["r²SCAN+rVV10 single point with electric field gradients (24 atoms, 75 k-points, spin-polarised): 99 s on 16 vCPUs (Intel Xeon).", "r²SCAN+rVV10 single point (24 atoms, 75 k-points, spin-polarised): 2.1 min on 16 vCPUs (Intel Xeon).", "Together these used 61 vCPU-minutes."]}}